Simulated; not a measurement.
{"formula": "ZrPd6Sn", "space_group": "P4/mmm", "property": "electric field gradients and quadrupole couplings", "method": {"name": "r²SCAN", "program": "our DFT code", "known_error": "In our tests on 74 crystals, 83 quadrupole couplings of various elements lay typically 10% from the measured ones, and within 25% four times in five, though small ones can be far off."}, "notes": ["The gradients are for atoms at rest. Vzz is the tensor's principal value of largest size. A coupling is the size of eQVzz/h, for the isotope's tabulated quadrupole moment Q (Stone, IAEA, INDC(NDS)-0833, 2021). A site's number counts its element's sites in the structure's order.", "Spin–orbit coupling is left out, which can move the gradients at and beside Sn. In our tests it moved some heavy elements' by next to nothing, and Bi's in Bi₂Se₃ by over half."], "caution": "Some of these results are doubtful; see the notes after them.", "values": {"sites": {"Zr": {"Vzz_1e21_V_per_m2": 0.76, "asymmetry": 0.0, "isotope": "91Zr", "quadrupole_coupling_size_MHz": 3.21, "highest_NQR_line_MHz": 0.964}, "Pd1": {"Vzz_1e21_V_per_m2": -10.1, "asymmetry": 0.0, "Vzz_axis": "along c", "isotope": "105Pd", "quadrupole_coupling_size_MHz": 161, "highest_NQR_line_MHz": 48.2}, "Pd2": {"Vzz_1e21_V_per_m2": -8.35, "asymmetry": 0.0, "Vzz_axis": "along c", "isotope": "105Pd", "quadrupole_coupling_size_MHz": 133, "highest_NQR_line_MHz": 40.0}, "Pd3": {"Vzz_1e21_V_per_m2": -9.48, "asymmetry": 0.07, "Vzz_axis": "at right angles to c", "isotope": "105Pd", "quadrupole_coupling_size_MHz": 151, "highest_NQR_line_MHz": 45.4}, "Sn": {"Vzz_1e21_V_per_m2": 0.88, "asymmetry": 0.0}}}, "structure": {"cell": {"a": 4.006, "c": 7.98}, "sites": [["Zr", "1a", 0, 0, 0], ["Pd", "1c", 0.5, 0.5, 0], ["Pd", "1d", 0.5, 0.5, 0.5], ["Pd", "4i", 0, 0.5, 0.247], ["Sn", "1b", 0, 0, 0.5]], "relaxed_in": "r²SCAN", "starting_structure": "a calculated one from the Alexandria database"}, "ground_state": {"method": "r²SCAN", "program": "our DFT code", "energy_above_hull_meV_per_atom": 0, "magnetic_order": "none"}, "notes_on_the_results": {"notes": ["By Löwdin's projections, Pd1's d orbitals hold 9.29 electrons, and dxy + dx²−y² − (dxz + dyz)/2 − dz² is −0.07, with z along the axis of Vzz; Pd2's d orbitals hold 9.37 electrons, and dxy + dx²−y² − (dxz + dyz)/2 − dz² is −0.05, with z along the axis of Vzz; Pd3's d orbitals hold 9.33 electrons, and dxy + dx²−y² − (dxz + dyz)/2 − dz² is −0.06, with z along the axis of Vzz. These counts move charge from anions to cations, so they compare only between sites with like neighbours, and to about 0.03 electron. A positive imbalance makes Vzz more positive, but uneven p orbitals, which aren't counted, often outweigh it.", "The gradient at Pd1, Pd2 and Pd3 is what is left of large parts that cancel. In our repeats of gradients over 0.3 × 10²¹ V/m² that passed our other checks, our DFT code's and VASP's sizes differed by over a quarter at 3 of 36 sites of Pd and 12 of 55 of Pt.", "At Zr and Sn, a coarser mesh of k-points may change the gradient by up to a quarter, or by 0.04 × 10²¹ V/m² where it is small."]}, "run_times": {"this_property": ["Our DFT code, r²SCAN single point with electric field gradients (8 atoms, 3,072 k-points): 20 s on 16 vCPUs (AMD EPYC).", "Our DFT code, r²SCAN single point with electric field gradients (8 atoms, 1,440 k-points): 34 s on 4 vCPUs (AMD EPYC).", "Our DFT code, r²SCAN single point (8 atoms, 648 k-points): 22 s on 4 vCPUs (AMD EPYC).", "Together these used 9.1 vCPU-minutes."]}}